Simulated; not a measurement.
{"formula": "IrCu2Zn5", "space_group": "I4/mmm", "property": "relaxed structure and formation energy", "method": {"name": "r²SCAN", "program": "dft", "known_error": "On alloys and other crystals with few anions or none in our tests, it missed measured formation enthalpies by 0.05 eV per atom and volumes by 1.5% on average. Its competing phases and elements may have used any of our builds. Put on one zero, their energies agreed within 0.13 meV per atom in nine of ten, but about one magnetic run in fifty ended in another state."}, "notes": ["A learned potential took the relaxation's first steps, and DFT finished it. No distortion of lower symmetry was looked for, except any that an order of spins or orbitals brings, so the crystal may be unstable against one.", "The values with spin–orbit coupling rest on a further run, with no atom moved. All the others leave it out.", "The hull is built from a list of measured and predicted phases of these elements, in the same method. Most of those were relaxed by a learned potential and then loosely by DFT, which in a few left the potential's cell as it was.", "In our tests the cohesive energies of 22 transition metals missed by 0.4 eV per atom on average, and a compound carries its elements' errors in proportion.", "The states at the Fermi level are averaged over about 0.1 eV.", "A label such as Zn1 counts that element's sites, in the structure's order.", "The formation energy is relative to fcc Ir, fcc Cu and hcp Zn.", "Our list of phases has no other structure of this formula, so none was compared."], "structure": {"cell": {"a": 3.85, "c": 14.044}, "sites": [["Ir", "2a", 0, 0, 0], ["Cu", "4e", 0, 0, 0.2466], ["Zn", "2b", 0, 0, 0.5], ["Zn", "8g", 0, 0.5, 0.1306]], "relaxed_in": "r²SCAN", "before_relaxation": {"source": "a calculated one from the Alexandria database", "space_group": "I4/mmm", "cell": {"a": 3.867, "c": 14.552}, "sites": [["Ir", "2a", 0, 0, 0], ["Cu", "4e", 0, 0, 0.2476], ["Zn", "2b", 0, 0, 0.5], ["Zn", "8g", 0, 0.5, 0.1297]]}}, "values": {"formation_energy_eV_per_atom": -0.182, "energy_above_hull_meV_per_atom": 20, "cohesive_energy_eV_per_atom": 2.97, "band_gap_eV": 0.0, "states_at_fermi_level_per_eV_per_atom": 0.26, "unenhanced_sommerfeld_coefficient_mJ_per_K2_per_mol_of_atoms": 0.61, "density_g_per_cm3": 10.31, "volume_Å3_per_atom": 13.01, "magnetic_order": "none", "formation_energy_with_spin_orbit_eV_per_atom": -0.177, "band_gap_with_spin_orbit_eV": 0.0, "states_at_fermi_level_with_spin_orbit_per_eV_per_atom": 0.26, "dimensions_of_bonding": 3, "is_polar": false, "nearest_neighbours_Å": {"Cu–Zn": 2.52, "Ir–Zn": 2.66, "Zn–Zn": 2.66}, "neighbours": {"Ir": "12 Zn (8 at 2.66 and 4 at 2.72 Å) [cuboctahedron]", "Cu": "8 Zn (4 at 2.52 and 4 at 2.58 Å) and 4 Cu at 2.72 Å [cuboctahedron]", "Zn1": "8 Zn at 2.66 Å and 4 Ir at 2.72 Å [cuboctahedron]", "Zn2": "4 Cu (2 at 2.52 and 2 at 2.58 Å), 2 Ir at 2.66 Å and 6 Zn (2 at 2.66 and 4 at 2.72 Å) [cuboctahedron]"}, "shortest_distances_of_other_pairs_Å": {"Ir–Cu": 3.46, "Ir–Ir": 3.85}, "lowest_mixture_of_other_formulas": [{"formula": "IrCu2Zn4", "space_group": "I4/mmm", "share_of_atoms": 0.689, "formation_energy_eV_per_atom": -0.211, "structure_is_from": "our own calculations"}, {"formula": "Ir2Zn11", "space_group": "I-43m", "share_of_atoms": 0.173, "formation_energy_eV_per_atom": -0.225, "structure_is_from": "the Materials Project"}, {"formula": "Cu5Zn8", "space_group": "I-43m", "share_of_atoms": 0.138, "formation_energy_eV_per_atom": -0.126, "structure_is_from": "the Materials Project"}], "energy_above_that_mixture_meV_per_atom": 20}, "notes_on_the_results": {"notes": ["No lower state came from starting with parallel or opposed spins."]}, "run_times": {"relaxation_and_ground_state": ["The learned potential PET-MAD, first guess at the structure, which DFT may not use (8 atoms): 17 s on 4 vCPUs (AMD EPYC).", "r²SCAN single point, 9 runs: from 8 s (8 atoms, 100 k-points, spin-polarised) to 24 s (16 atoms, 196 k-points, spin-polarised, light settings) on 4 vCPUs (AMD EPYC), summing to 1.8 min.", "r²SCAN single point, 2 runs (16 atoms, spin-polarised, light settings): 12 s (200 k-points) and 17 s (288 k-points) on 16 vCPUs (AMD EPYC).", "r²SCAN relaxation (8 atoms, 400 k-points, 5 steps): 12 s on 4 vCPUs (AMD EPYC).", "r²SCAN single point with band energies (8 atoms, 400 k-points, bands at 184 k-points): 16 s on 4 vCPUs (AMD EPYC).", "r²SCAN single point with density of states (8 atoms, 243 k-points, 1,944-point k-mesh for the density of states): 16 s on 4 vCPUs (AMD EPYC).", "r²SCAN+SOC single point with density of states (8 atoms, 243 k-points, 1,944-point k-mesh for the density of states): 19 s on 16 vCPUs (AMD EPYC).", "Together these used 24 vCPU-minutes."]}}